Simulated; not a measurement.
{"formula": "InN", "crystal": "InN", "space_group": "P6_3mc", "property": "how much a point defect lowers the lattice thermal conductivity", "of": {"defect": "O between the atoms", "charge": 1, "unpaired_electrons": 1, "masses_amu": {"O": 16.0}, "1e20_per_cm3_as_percent_of_the_atoms": 0.16}, "series": ["Defects between the atoms in InN, at a charge of +1, as scatterers of heat", "O between the atoms in InN, at each charge, as a scatterer of heat", "O between the atoms in different crystals, at a charge of +1, as a scatterer of heat"], "method": {"programs": "VASP 6.6.1 for the forces, phono3py 4.13 for three-phonon scattering and the Boltzmann equation, FourPhonon 1.3 for four-phonon scattering, and our own scripts for the sum over the three lowest branches, isotope scattering (by Tamura's formula), relaxations, force constants and T-matrix", "steps": ["The defect's spin and starting structure were taken from a separate search of ours in VASP, among several structures. ", "It was relaxed in r²SCAN in supercells of 72 and 192 sites, and from r²SCAN's structure in HSE06 and in PBEsol in 72, each at that method's own lattice constants, in a uniform background charge, with its spin held. Since one k-point can distort a defect in the small supercell, r²SCAN relaxed it there with 3 symmetric ones, and the force that one alone then leaves was taken out of the other two methods' relaxations. Its distances and stretching constants are given for the large supercell in r²SCAN, and for the small one in the other two. ", "In each of those, force constants were calculated for the guest and its first neighbours, and for any far-moved or spin-bearing atoms and their neighbours, by moves of ±0.02 Å, with symmetry used for equivalent atoms. In r²SCAN's small supercell that was done for the nearest 17 atoms, out to about the second neighbours, and every method takes the outer ones' part from there. HSE06 and PBEsol take the change from the small supercell to the large one from r²SCAN. Further out, to about 10 Å, the change in the force constants comes from the defect's strain and the pure crystal's third-order constants.", "Each phonon's rate of scattering is the T-matrix's, which holds to all orders for one defect in an endless crystal (after Mingo and others, 2010). It's averaged over the defect's orientations, multiplied by the concentration, and added to the phonon's other rates. A rate that is given for a frequency is a weighted mean over the phonons within about 12% of it, each scaled to it as the fourth power (or within about 20% and as the square, for the pure crystal's). So near a sharp resonance it can be far from the rate at that very frequency. Mass and bonds interfere, so their separate parts don't add up to the whole. A resonance here is a frequency at which one scattering channel's phase shift rises through an odd multiple of π/2, where that channel scatters as strongly as it can. It may be sharp or very broad, and is counted only if the shift goes on by at least 0.1π before it falls back. The shifts are found with the crystal's spectrum smoothed over about 0.2% of its highest frequency, so a resonance that needs a sharper feature of that spectrum, such as a flat band's edge, isn't counted. In 200 tests on coarser grids of frequencies and wavevectors, 96% gave the same result within 3%. In the others the lowest resonance moved by up to 60%, or was found on only one grid.", "The pure crystal was relaxed in each method, at 0 K and with no thermal expansion. HSE06's was relaxed in r²SCAN with the hybrid's change in the forces and stress added, as found in a supercell of 72 atoms.", "Its harmonic force constants come from moving each atom by ±0.02 Å, in r²SCAN in a supercell of 192 atoms. HSE06's and PBEsol's are those, plus the method's own difference from r²SCAN in 72 atoms. Each supercell has one k-point, away from Γ, and a cutoff of 420 eV. The dipoles' long-range part has VASP's Born charges in PBEsol, and the electronic permittivity in HSE06 from our DFT code. It's multiplied by 1.08 in HSE06 and 0.89 in PBEsol, as fitted to their distant force constants.", "Its third- and fourth-order constants were fitted to the forces in small, randomly shaken supercells, in r²SCAN and in PBEsol. HSE06 has no fit of its own. It takes r²SCAN's, with the third order multiplied by 1.02, the ratio of the two methods' cubic forces in one shaken supercell.", "The conductivity is the lattice's alone, with three-phonon, four-phonon and natural isotope scattering, and is a mean over directions unless one is named. Relaxation times were summed over a mesh of 10,625 wavevectors, except in the three lowest branches, which our own script summed over 6,000 distinct ones that crowd towards Γ. There the three- and four-phonon rates are interpolated, with the three-phonon ones near Γ calculated on meshes two and four times as fine. For longer waves than were calculated, both are taken to fall as the square of the frequency. What the full solution of the Boltzmann equation adds to the relaxation times' result was taken from a mesh of 2,025 wavevectors, and the tunnelling between branches was added."], "known_error": "This method missed our pass mark against measurements at 300 K. For 11 impurities that give few free carriers, r²SCAN's added thermal resistivity is typically off by a factor of 1.6, either way, where the mark was 1.5. The worst three are off by 2.5 to 3, and the conductivity itself typically by 22%. Of 21 pairs of their samples that differ clearly, 15 are in the right order. A twelfth impurity gave no result. No interstitial is in that check. It's much worse for dopants that give free carriers. For five in Si, 3C-SiC and GaN, the measured added resistivity is typically four times r²SCAN's, and can be far more, probably because the carriers' own scattering is left out. So these values aren't those of a crystal with that many free carriers. The change in the force constants is cut off beyond the nearest atoms, in every method alike. Against r²SCAN's own forces for a frozen sound wave, on ten dopants, that put the bonds' part of the scattering off by about 10% in the middle of the acoustic band, and by a typical factor of 1.5 (2.7 at worst) at the lowest frequencies tested, either way. Against published calculations of 12 defects, r²SCAN's added resistivity is within 40% for nine. For three shallow dopants it's about two to four times smaller than theirs, which we haven't explained."}, "structure": {"host": {"sites_in_r²SCAN": [["In", "2b", 0.3333, 0.6667, -0.0022], ["N", "2b", 0.3333, 0.6667, 0.3772]], "starting_structure": "a measured one from the Crystallography Open Database"}, "the_guest's_place_in_r²SCAN_as_fractions_of_the_cell": [0.869, 0.435, 0.791], "nearby_atoms_in_r²SCAN_in_Å_from_the_guest_with_x_along_a_and_y_in_the_plane_of_a_and_b": [["O", 0.0, 0.0, 0.0], ["N", -0.95, -0.55, 0.82], ["In", -0.49, -0.28, -2.11], ["In", 1.54, 0.89, 1.25], ["N", 1.32, 0.76, -2.48], ["In", -2.55, 0.82, 1.29], ["In", -0.56, -2.62, 1.29], ["N", 3.09, -0.32, 0.47], ["N", 1.27, 2.84, 0.47], ["N", -2.33, 0.72, -2.4], ["N", -0.54, -2.38, -2.41], ["In", 3.03, -0.31, -1.71], ["In", 1.25, 2.78, -1.71], ["N", 1.23, 0.71, 3.35], ["N", -2.32, 2.78, 0.49], ["N", 1.25, -3.4, 0.49]]}, "notes": {"on all the methods": ["These values are for this defect alone, spread at random, with no clusters or precipitates. The higher concentrations may be far more than the crystal can dissolve.", "A charged defect comes with free carriers or with other defects that balance its charge, and their own scattering is left out, as is any heat that carriers conduct. For a shallow dopant, the free carriers can scatter more than the dopant does.", "The charge's pull on the ions is included only within the supercell. In 16 tests in r²SCAN, carrying it on to 11 Å by Coulomb's law typically raised the added resistivity by about 10% (from −4 to +21%), so it's probably a little low here, unless other charges screen that pull. The rates at the lowest frequencies typically rose by half, and at most nearly threefold, while some others fell. In 56 more tests it moved the lowest resonance by over 10% in about a tenth, and at most by a factor of two.", "Scattering by the defect's spin, or by its hopping between equivalent distortions, is left out.", "Spin–orbit coupling is left out.", "In r²SCAN, the added resistivity at 1e20 per cm³ changes by 2.1% without the finest mesh of wavevectors, by relaxation times, and by 0.99% if the second neighbours' own force constants come from the strain alone.", "In the small supercell, one k-point leaves a force of up to 0.10 eV/Å in r²SCAN on the structure that was relaxed with several. So the defect feels its periodic images strongly there, and the other methods' differences from r²SCAN are less sure.", "The pure crystal's band gap closes, or nearly so, at Γ in PBEsol. The supercells' k-points avoid Γ, and have a gap.", "The pure crystal's own force constants and scattering rates were calculated once beforehand, in 780 core-hours, which the runs below leave out.", "VASP prints its BRMIX warning once in a charged cell's first, rough run, since that starts from neutral atoms' density. That one is harmless."], "on r²SCAN": ["The guest is held so loosely that it would move by 0.17 Å (root mean square) along its softest direction at 300 K, against 0.07 Å in the pure crystal. Harmonic force constants describe that poorly, so these values are rough."], "on HSE06": ["The guest is held so loosely that it would move by 0.16 Å (root mean square) along its softest direction at 300 K, against 0.07 Å in the pure crystal. Harmonic force constants describe that poorly, so these values are rough."], "on PBEsol": ["The guest is held so loosely that it would move by 0.18 Å (root mean square) along its softest direction at 300 K, against 0.08 Å in the pure crystal. Harmonic force constants describe that poorly, so these values are rough."]}, "run_times": ["r²SCAN relaxation in VASP, 6 runs (73 to 193 atoms): 169 to 6,754 s each on 32 vCPUs (AMD EPYC, Intel Xeon).", "r²SCAN force constants in VASP, 15 runs (73 to 193 atoms): 1,188 to 11,063 s each on 32 vCPUs (AMD EPYC, Intel Xeon).", "the change in the force constants, and the supercell's stability, 4 runs: 1 to 2 s each on 4 vCPUs (AMD EPYC).", "the T-matrix, and the Boltzmann equation in phono3py, 3 runs: 163 to 178 s each on 16 vCPUs (AMD EPYC, Intel Xeon).", "the scattering's phase shifts, for any resonances, 3 runs: 84 to 107 s each on 16 vCPUs (AMD EPYC).", "HSE06 relaxation in VASP, 2 runs (73 atoms): 1,101 to 2,581 s each on 32 vCPUs (Intel Xeon).", "HSE06 single point, with the orbitals' phases, in VASP (73 atoms): 973 s on 32 vCPUs (AMD EPYC).", "HSE06 force constants in VASP, 7 runs (73 atoms): 3,756 to 8,870 s each on 32 vCPUs (AMD EPYC, Intel Xeon).", "PBEsol relaxation in VASP (73 atoms): 619 s on 16 vCPUs (Intel Xeon).", "PBEsol force constants in VASP, 3 runs (73 atoms): 1,077 to 1,513 s each on 16 vCPUs (AMD EPYC, Intel Xeon)."]}